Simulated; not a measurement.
{"formula": "Zn4P6N12S", "space_group": "I-43m", "property": "surface energy and band edges", "of": {"face": "(1 1 0)", "terminations": ["Zn2N2S, with 2 P at 1.44 Å beneath it as cut", "2 P, with 3 N at 0.14 Å beneath it as cut"]}, "method": {"name": "r²SCAN on a slab", "program": "dft"}, "notes": ["The cut breaks 4.2 P–N (1.63 Å), 4.2 Zn–N (2.02 Å) and 2.1 Zn–S (2.35 Å) bonds per nm², for the two new faces together.", "The slab's two sides differ, so its energy and stress are their means, and any pair of numbers is in the order of the terminations.", "The slab is bare and stoichiometric. A learned potential (PET-OMat) chose its cut.", "The remaining notes are on the crystal's structure and ground state.", "The gap in r²SCAN is typically 20 to 30% too narrow, by our tests."], "caution": "Some of these results are doubtful; see the notes after them.", "values": {"mean_surface_energy_J_per_m2": null, "ionisation_energy_eV": null, "electron_affinity_eV": null}, "structure": {"cell": {"a": 8.176}, "sites": [["Zn", "8c", 0.1658, 0.1658, 0.1658], ["P", "12d", 0.25, 0.5, 0], ["N", "24g", 0.1401, 0.1401, 0.41], ["S", "2a", 0, 0, 0]], "relaxed_in": "r²SCAN", "starting_structure": "a calculated one from the Materials Project", "slab": {"atoms": 69, "thickness_A": 17.3, "surface_cell": {"a": 7.08, "b": 7.08, "gamma": 109.5}}}, "ground_state": {"method": "r²SCAN", "program": "dft", "energy_above_hull_meV_per_atom": 0, "magnetic_order": "none"}, "notes_on_the_results": {"notes": ["As cut, the slab has an electric field inside, from a polar cut or from charge that passes between its sides, and it wasn't relaxed. Another termination of this face needn't have one. Such a field tilts a slab's levels, and makes its energy depend on its thickness. So its figures are unreliable, and none is given as a value."], "on_the_method": {"known_error": "None applies, since it gives no value."}}, "run_times": {"this_property": ["The learned potential PET-OMat, first guess at the structure, which DFT may not use (23 atoms): 8 s on 4 vCPUs (AMD EPYC).", "The learned potential PET-OMat, screening and relaxations of candidate slabs, 5 runs: from 2.1 min (at most 128 atoms, 1 face) to 8.9 min (at most 128 atoms, 6 faces) on 16 vCPUs (AMD EPYC), summing to 25 min.", "r²SCAN single point, 16 runs: from 14 s (69 atoms, 9 k-points, cell with vacuum) to 8.8 min (138 atoms, 40 k-points, cell with vacuum) on 16 vCPUs, summing to 32 min.", "r²SCAN single point, 5 runs: from 14 s (23 atoms, 54 k-points) to 72 s (46 atoms, 30 k-points) on 4 vCPUs (Intel Xeon), summing to 3.2 min.", "r²SCAN relaxation in a fixed cell, 7 runs (cell with vacuum): from 15 s (69 atoms, 4 k-points, 7 steps) to 5.5 min (138 atoms, 24 k-points, 9 steps) on 16 vCPUs, summing to 16 min.", "r²SCAN single point with band energies, 2 runs (cell with vacuum): 1.9 min (115 atoms, 9 k-points, bands at 16 k-points) and 3.1 min (138 atoms, 6 k-points, bands at 17 k-points) on 16 vCPUs (Intel Xeon).", "r²SCAN single point with band energies (23 atoms, 3×3×3 k-mesh, bands at 1 k-point): 6 s on 4 vCPUs (AMD EPYC).", "HSE06 single point with band energies (23 atoms, 3×3×3 k-mesh, bands at 4 k-points): 27 s on 16 vCPUs (Intel Xeon).", "HSE06 single point, 3 runs (cell with vacuum): from 58 s (92 atoms, 2 k-points) to 3.9 min (92 atoms, 6 k-points) on 16 vCPUs, summing to 6.2 min.", "Together these used 23 vCPU-hours.", "These runs were for 5 cuts of its faces together."]}}